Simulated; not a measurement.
{"formula": "Sc6In2ON", "space_group": "Fm-3m", "property": "plasma frequency and Fermi velocity", "method": {"name": "r²SCAN", "program": "The DFT code and BoltzTraP2 26.3.1", "known_error": "In our tests on 28 metals, its plasma frequencies missed the measured ones by 13% in the median and were mostly too high, most of all in the magnets Fe and FeSn, at 1.7 and 2.6 times the measured."}, "notes": ["BoltzTraP2 interpolated the bands from 120 irreducible k-points. The sums over the Fermi surface are at 300 K, without spin–orbit coupling. The plasma frequency is Drude's, unscreened. All electrons are taken to have one mean free path λ, which isn't calculated. Correlations that make electrons heavier are left out."], "values": {"plasma_frequency_eV": 2.92, "rms_fermi_velocity_1e5_m_per_s": 3.06, "resistivity_times_mean_free_path_1e-16_ohm_m2": 18.6}, "structure": {"cell": {"a": 8.89}, "sites": [["Sc", "24e", 0.2527, 0, 0], ["In", "8c", 0.25, 0.25, 0.25], ["O", "4a", 0, 0, 0], ["N", "4b", 0.5, 0.5, 0.5]], "relaxed_in": "r²SCAN", "starting_structure": "a calculated one from the Alexandria database"}, "ground_state": {"method": "r²SCAN", "program": "dft", "energy_above_hull_meV_per_atom": 0, "magnetic_order": "none"}, "notes_on_the_results": {"notes": ["On their own k-mesh, these sums have 0.61 states per eV and atom at the Fermi level."]}, "run_times": {"this_property": ["r²SCAN single point with band energies, 2 runs (10 atoms, 7×7×7 k-mesh): 11 s (bands at 22 k-points) and 14 s (bands at 56 k-points) on 4 vCPUs (AMD EPYC).", "r²SCAN single point with band energies, 3 runs (10 atoms, 7×7×7 k-mesh): from 7 s (bands at 120 k-points) to 16 s (bands at 320 k-points) on 16 vCPUs (AMD EPYC), summing to 38 s.", "BoltzTraP2, band interpolation and Boltzmann transport, 3 runs (10 atoms, 5 bands): from 4 s (22 irreducible k-points) to 4 s (120 irreducible k-points) on 4 vCPUs (AMD EPYC), summing to 12 s.", "Together these used 13 vCPU-minutes."]}}